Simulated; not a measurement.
{"formula": "HfCo2", "space_group": "Fd-3m", "property": "phonon-limited electrical resistivity", "method": {"name": "An attempt at harmonic phonons and their coupling to the electrons by linear response in r²SCAN, without spin–orbit coupling, and then at the Boltzmann equation, whose result our own script scales to the converged plasma energy", "program": "dft", "known_error": "In our tests it gave 0.35 to 1.6 times the measured resistivities of 37 compounds, and typically 0.85 times."}, "notes": ["By Drude's formula, the resistivity is scaled from the plasma energy on the Fermi surface's mesh to the converged one. The mean free path isn't scaled, and its change with the mesh isn't given. With an eighth of the points on the mesh for the Fermi surface, the resistivity comes out within 1%, and the wire's differs by under 1%. The full mesh's density of states is within 3% of the converged one. The phonons' own mesh wasn't refined. At q = (0.5, 0.5, 0.5) in the reciprocal axes of the cell that is given, where a distortion would double the primitive cell, the phonons are merely interpolated, so an instability there could be missed.", "Spin fluctuations are left out, and if they are strong here they would add to the resistivity.", "The remaining notes are on the crystal's structure and ground state.", "r²SCAN puts the magnetic metals Cr, Fe and Co too low in energy beside many of their compounds, so one that has been made can seem unstable, most of all where that element is among its competing phases.", "r²SCAN can give a metal moments that are too large, or that the real one lacks, and can choose the wrong order."], "caution": "Some of these results are doubtful; see the notes after them.", "structure": {"origin_choice": 2, "cell": {"a": 6.89}, "sites": [["Hf", "8a", 0.125, 0.125, 0.125], ["Co", "16d", 0.5, 0.5, 0.5]], "relaxed_in": "r²SCAN", "starting_structure": "a measured one from the Crystallography Open Database"}, "values": {"resistivity_300K_microohm_cm": null}, "ground_state": {"method": "r²SCAN", "program": "dft", "energy_above_hull_meV_per_atom": 22, "magnetic_order": "ferromagnetic"}, "notes_on_the_results": {"notes": ["No value is given. The ground state has moments, which a run in PBEsol didn't keep, and this calculation is of the crystal without them.", "The run for the linear response has 3.4 times as many states at the Fermi level as the ground state's, so its coupling could be that of another state. Relaxed again, its volume is 3.9% smaller. The run's numbers follow all the same. They may be far off.", "The DFT code relaxed the crystal again in r²SCAN, where its volume is 3.9% smaller. Linear response gave its harmonic phonons and their coupling to the electrons, on a mesh that stands for a supercell 12 Å wide. The electrons' smearing of 0.4 eV, with which the phonons were calculated, can hide a weak charge-density wave. For the sums over the Fermi surface, the phonons and their coupling were interpolated onto a much denser mesh.", "By the Boltzmann equation, phonons give a perfect crystal 46.4 μΩ cm at 300 K.", "Carriers, in r²SCAN: a plasma energy of 3.82 eV, 1.46 states per eV per atom at the Fermi level, and a root mean square speed of 0.22 × 10⁶ m/s. The density of states is averaged over much less than 0.1 eV, and a mean over that range differs from it.", "Scattering: λ = 0.58, and λ_tr = 0.61 with each collision counted by how much it turns the current. Half of λ_tr comes from phonons under 18.1 meV. The lifetime, by Drude's formula, is 7.23 fs.", "In μΩ cm, the resistivity is 1207 λ_tr over the square of the plasma energy in eV, times 0.95 for how fully 300 K excites the phonons, and times 0.96 for the rest: the current favours the states that scatter least, and the bands change within kT of the Fermi level. With only the temperature and the phonons' excitation changed, as in Ziman's formula, it rises by 0.367% per K at 300 K, and falls to 6.94 μΩ cm at 77 K, where that formula errs high. Half of the resistivity at 77 K comes from phonons under 14.5 meV.", "The mean free path, weighted by the current, is 1.94 nm. That is so short that a real crystal's resistivity would begin to saturate, below this value. A square wire 8 nm wide along an edge of the cubic cell would have 55.7 μΩ cm, if its walls scatter every electron diffusely. Wires in other directions may differ: in our two tests on cubic metals, they gave up to 7% more in NiAl, and about twice as much in ReO₃.", "The remaining notes are on the crystal's structure and ground state.", "Learned potentials relaxed some other structures of this formula and put them higher, and DFT didn't calculate them, so one may still be lower."]}, "run_times": {"this_property": ["r²SCAN single point, 2 runs (6 atoms): 5 s (5×5×5 k-mesh) and 8 s (10×10×10 k-mesh) on 4 vCPUs (AMD EPYC).", "r²SCAN relaxation (6 atoms, 8×8×8 k-mesh, 5 steps): 12 s on 4 vCPUs (AMD EPYC).", "r²SCAN DFPT electron–phonon coupling with its ground state, Boltzmann resistivity and Eliashberg equations (6 atoms, 432 k-points, 16-point q-mesh, 16,000-point fine k- and q-mesh): 16 min on 16 vCPUs (AMD EPYC).", "Together these used 4.2 vCPU-hours."]}}